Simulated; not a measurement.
{"formula": "YAgGe2S6", "space_group": "C2/c", "property": "effective masses", "method": {"name": "r²SCAN without spin–orbit coupling or phonons, as the bare bands' conductivity masses, averaged over each edge's carriers at 300 K", "program": "The DFT code and BoltzTraP2 26.3.1", "known_error": "In our tests against HSE06 with spin–orbit coupling, r²SCAN's mean masses were 8% off for the electrons of 12 semiconductors and 13% off for the holes of nine, which were mostly too light."}, "notes": ["A carrier's mass is the harmonic mean over directions.", "The distance to the next band is the least at one k-point, among the states within 0.1 eV of the edge.", "Coordinates of k are in the reciprocal axes of the conventional cell.", "The remaining notes are on the crystal's structure and ground state.", "r²SCAN puts Cu's and Ag's filled d levels too high, so such a compound's gap is typically 0.6 to 1.1 eV too narrow, and can close."], "values": {"electron_mass_mₑ": 1.1, "electron_masses_by_direction_mₑ": {"at 17° from the normal to the bc plane": 0.63, "along b": 1.4, "at 17° from c": 2.8}, "electron_density_of_states_mass_mₑ": 2.1, "effective_density_of_conduction_states_at_300_K_per_cm3": 7.6e+19, "conduction_bottom_at": "Γ", "distance_to_the_next_conduction_band_eV": 0.03, "hole_mass_mₑ": 2.2, "hole_masses_by_direction_mₑ": {"at 18° from a": 1.3, "along b": 3.2, "at 18° from the normal to the ab plane": 3.5}, "hole_density_of_states_mass_mₑ": 3.9, "effective_density_of_valence_states_at_300_K_per_cm3": 1.9e+20, "valence_top_at": "zone-boundary point k = (1, 0, 0)", "distance_to_the_next_valence_band_eV": 0.08}, "structure": {"cell": {"a": 12.681, "b": 11.615, "c": 6.563, "beta": 107.02}, "sites": [["Ag", "4e", 0, 0.2192, 0.25], ["Y", "4e", 0, 0.6219, 0.25], ["Ge", "8f", 0.2006, 0.0761, 0.7581], ["S", "8f", 0.1169, 0.4282, 0.1575], ["S", "8f", 0.1308, 0.07, 0.0356], ["S", "8f", 0.1374, 0.2418, 0.6096]], "relaxed_in": "r²SCAN", "starting_structure": "a calculated one from the Alexandria database"}, "ground_state": {"method": "r²SCAN", "program": "dft", "energy_above_hull_meV_per_atom": 56, "magnetic_order": "none"}, "run_times": {"this_property": ["r²SCAN single point with band energies, 6 runs (20 atoms, 24 k-points): from 11 s (bands at 39 k-points) to 29 s (bands at 260 k-points) on 16 vCPUs (AMD EPYC), summing to 2.2 min.", "BoltzTraP2, band interpolation and Boltzmann transport (20 atoms, 6 bands, 620 irreducible k-points): 20 s on 4 vCPUs (AMD EPYC).", "Together these used 37 vCPU-minutes."]}}